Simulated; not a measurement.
{"formula": "YbCl2", "space_group": "Pbca", "property": "relaxed structure and ground state", "method": {"name": "PBE", "program": "VASP 6.6.1", "in_general": "The crystal is relaxed with density functional theory in VASP, a plane-wave PAW code, using PBE, a GGA functional, with spin. DFT starts from a learned potential's guess (PET-MAD or PET-OMat) where that lies near the starting structure, and from the starting structure too where the guess goes far. A few collinear magnetic orders are tried wherever a moment survives, and the relaxation keeps the starting symmetry unless such an order lowers it. All this is at 0 K, for perfectly ordered crystals, without zero-point energy, spin–orbit coupling, a Hubbard U or long-range dispersion forces. VASP gives the energies, forces and stresses, and our own optimiser moves the atoms and the cell, with the stress corrected for the finite cutoff."}, "caution": "Some of these results are doubtful; see the notes after them.", "structure": {"cell": {"a": 6.732, "b": 13.221, "c": 6.946}, "sites": [["Yb", "8c", 0.2314, 0.1125, 0.0456], ["Cl", "8c", 0.0018, 0.028, 0.7373], ["Cl", "8c", 0.1392, 0.7084, 0.381]], "relaxed_in": "PBE", "starting_structure": "a calculated one from the Materials Project", "before_relaxation": {"space_group": "Pbca", "cell": {"a": 6.635, "b": 13.047, "c": 6.851}, "sites": [["Yb", "8c", 0.2323, 0.1123, 0.0446], ["Cl", "8c", 0.0001, 0.0276, 0.7378], ["Cl", "8c", 0.1372, 0.7086, 0.379]]}}, "values": {"volume_Å3_per_atom": 25.76, "density_g_per_cm3": 5.24, "formation_energy_eV_per_atom": -2.254, "band_gap_eV": 0.78, "least_direct_gap_eV": 0.78, "magnetic_order": "none"}, "notes_on_the_results": {"notes": ["Relaxed YbCl₂: space group Pbca, 24 atoms in the primitive cell, 25.76 Å³ per atom, 5.24 g/cm³", "Neighbours: Yb has 7 Cl at 2.77 to 2.91 Å. Cl1 has 4 Yb at 2.86 to 2.91 Å. Cl2 has 3 Yb (1 at 2.77, 1 at 2.79 and 1 at 2.84 Å).", "DFT ends in this structure both from the starting structure and from a learned potential's guess.", "Formation energy: −2.254 eV per atom, from fcc Yb (space group Fm-3m) and Cl₂ molecules.", "Magnetism: no moments survive from a start with parallel spins.", "Band gap (PBE): 0.78 eV, direct, at Γ. The valence bands are as high at the zone-boundary point k = (0.5, 0, 0), to within 0.01 eV. But PBE puts ytterbium's filled 4f states too high, so the real gap may be much wider. Here k is in the reciprocal axes of the conventional cell."], "on_the_method": {"caveats": ["The valence bands are as high at the zone-boundary point k = (0.5, 0, 0), to within 0.01 eV. But PBE puts ytterbium's filled 4f states too high, so the real gap may be much wider."]}}, "run_times": {"this_calculation": ["VASP, PBE single point, 5 runs (24 atoms): from 3.2 min (8 k-points, spin-polarised, light settings) to 8.0 min (64 k-points) on 32 vCPUs (AMD EPYC), summing to 24 min.", "The learned potential PET-OMat, finite-difference Hessian to precondition DFT's relaxation, 2 runs (24 atoms): 11 to 12 s each on 4 vCPUs (Intel Xeon).", "VASP, PBE relaxation, 2 runs (24 atoms): 9.5 min (8 k-points, 7 steps) and 25 min (18 k-points, 11 steps) on 32 vCPUs (Intel Xeon).", "VASP, PBE single point with band energies (24 atoms, 36 k-points, bands at 94 k-points): 18 min on 32 vCPUs (AMD EPYC).", "Together these used 41 vCPU-hours."]}}